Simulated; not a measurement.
{"formula": "EuTe", "space_group": "Fm-3m", "property": "the electronic and static permittivities, Born charges and optical vibrations at Γ", "method": {"name": "the dielectric response, starting from the crystal as relaxed in HSEsol", "program": "our DFT code", "run_in": "HSEsol", "as_run": ["Our DFT code calculated the response to a field and the vibrations at Γ by perturbation theory in HSEsol, for the relaxed crystal, in its magnetic order and averaged over that order's domains. The force constants come from a coarser k-mesh than usual, on which soft polar vibrations come out too soft."], "by_quantity": ["birefringence: HSEsol, of the electrons alone, at long wavelengths; in size", "refractive index: HSEsol, of the electrons alone, at long wavelengths"], "in_general": "Perturbation theory gives the electronic permittivity and, except in most magnets, the Born charges. Where it can't take the ground state's functional, another stands in. Harmonic vibrations give the ions' part. Against measurements, r²SCAN's electronic permittivity was typically 5% off (HSE06's 2%), at worst 31% high or 66% low, and the top frequency 3%. Across 120 crystals, r²SCAN's static permittivity was typically 4% off below 20, and 21% above. Our DFT code gives the electrons' response and force constants. A repeat uses VASP. Our own scripts take slopes where runs give only forces or Berry phases, impose symmetry and sum rules, find the modes, and apply Gonze and Lee's formulas."}, "notes": ["Our DFT code calculated the response to a field and the vibrations at Γ by perturbation theory in HSEsol, for the relaxed crystal, in its magnetic order and averaged over that order's domains. The force constants come from a coarser k-mesh than usual, on which soft polar vibrations come out too soft."], "structure": {"cell": {"a": 6.542}, "sites": [["Eu", "4a", 0, 0, 0], ["Te", "4b", 0.5, 0.5, 0.5]], "relaxed_in": "HSEsol", "starting_structure": "a measured one from the Crystallography Open Database"}, "values": {"electronic_permittivity": 6.74, "static_permittivity": 12.0, "refractive_index": 2.597, "birefringence": 0, "lowest_optical_vibration_at_Γ_in_cm⁻¹": 107, "highest_vibration_at_Γ_without_the_longitudinal_shift_in_cm⁻¹": 107, "highest_vibration_at_Γ_with_the_longitudinal_shift_in_cm⁻¹": 143}, "notes_on_the_results": {"notes": ["Electronic permittivity ε∞, with the ions held: 6.74. Well below the gap and above the vibrations, the mean gives a refractive index of 2.597.", "Born charges in e, as means over directions: Eu +2.45, Te −2.45.", "Static permittivity, with the ions free and the cell held: 12.0. The ions' part comes from the vibration at 107 cm⁻¹, whose kinetic energy is 54% Te and 46% Eu.", "Optical vibrations at Γ, without the longitudinal shift, in cm⁻¹: 107* (×3). Those marked * are infrared-active. With the field that a long polar wave brings, the highest frequency in any direction is 143 cm⁻¹."]}, "run_times": {"this_calculation": ["Our DFT code, HSEsol DFPT Γ-point phonons with their ground state (4 atoms, 108 k-points, spin-polarised): 6.0 min on 32 vCPUs (Intel Xeon).", "Our DFT code, HSEsol single point (4 atoms, 64 k-points, spin-polarised): 71 s on 16 vCPUs (AMD EPYC).", "Our DFT code, HSEsol DFPT permittivity and Born charges with their ground state (4 atoms, 64 k-points, 128-point k-mesh for the field's response in a reduced basis, 3×3×3 k-mesh for the exact exchange in that response, spin-polarised): 14 min on 32 vCPUs (AMD EPYC).", "Together these used 11 vCPU-hours."]}}